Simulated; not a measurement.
{"formula": "C6H4CdNO5P", "space_group": "P2_1/c", "property": "orbital make-up of the electronic states", "method": {"name": "r²SCAN+rVV10, with Löwdin's projections of the states", "program": "our DFT code", "known_error": "In our tests on 61 crystals, our DFT code and VASP agreed within 0.05 eV on a centre and 1 point on a share nine times in ten, but another choice of orbitals often changes a share by 10 to 60% of itself, and typically moves a centre by 0.1 eV, or by 0.3 for an early metal's d and 0.7 for a metal's p."}, "notes": ["Our DFT code projects the states on free atoms' orbitals, made orthogonal by Löwdin's method, and our own script averages over energy, so counts and shares are approximate.", "A shell's centre is the mean energy of the middle 80% of its filled states, over all its element's atoms, and its marks are the means around their 10% and 90% points. Its count includes its share of the bonds, so a formally empty shell has one too.", "In our tests against measurement (in arXiv:1505.05245 and arXiv:2007.11150), r²SCAN put the d states of Zn and Cd 1.6 to 3.2 eV too high.", "Energies are from the valence-band top, and states are counted down to −12 eV, or −17 for Cd 4d. A shell may have gaps between its marks, so its centre is a mean and needn't be a level. Weight in a distant band can pull a mark far out, and the centre too.", "The shares of the highest filled and the lowest empty state are means over any states that are degenerate with them. Those within 0.3 eV can differ, since a flatter band nearby can outweigh that state.", "The rest of the states lies in shells that aren't named, such as most elements' outer s, or in no orbital, as between the atoms. Most metals' empty p shells aren't projected on, so their neighbours' counts and shares take in part of that weight.", "The remaining notes are on the crystal's structure and ground state.", "The gap in r²SCAN+rVV10 is typically 20 to 30% too narrow, by our tests."], "caution": "Some of these results are doubtful; see the notes after them.", "structure": {"cell": {"a": 9.277, "b": 8.74, "c": 9.828, "beta": 102.84}, "sites": [["N", "4e", 0.1895, 0.2374, 0.4534], ["H", "4e", 0.2351, 0.5482, 0.1753], ["H", "4e", 0.2737, 0.0756, 0.0715], ["H", "4e", 0.3704, -0.0086, 0.2883], ["H", "4e", 0.4682, 0.6154, 0.4626], ["Cd", "4e", 0.045, 0.7091, 0.5197], ["C", "4e", 0.2132, 0.1179, 0.3759], ["C", "4e", 0.3012, 0.17, 0.0106], ["C", "4e", 0.3533, 0.0889, 0.3511], ["C", "4e", 0.3813, 0.678, 0.1232], ["C", "4e", 0.4423, 0.1909, 0.9902], ["C", "4e", 0.4681, 0.1885, 0.4061], ["P", "4e", 0.0555, 0.5034, 0.7982], ["O", "4e", 0.0407, 0.0143, 0.1404], ["O", "4e", 0.0752, 0.5598, 0.1493], ["O", "4e", 0.0984, 0.6661, 0.8418], ["O", "4e", 0.2997, 0.7091, 0.6011], ["O", "4e", 0.3471, 0.5477, 0.1719]], "relaxed_in": "r²SCAN+rVV10", "starting_structure": "a measured one from the Crystallography Open Database"}, "values": {"filled_shells": {"N 2p": {"electrons_per_atom": 3.6, "centre_eV": -4.33, "lower_mark_eV": -9.8, "upper_mark_eV": -1.0}, "H 1s": {"electrons_per_atom": 0.6, "centre_eV": -6.32, "lower_mark_eV": -10.4, "upper_mark_eV": -3.3}, "Cd 4d": {"electrons_per_atom": 10.0, "centre_eV": -5.94, "lower_mark_eV": -6.9, "upper_mark_eV": -3.9}, "C 2p": {"electrons_per_atom": 2.6, "centre_eV": -5.09, "lower_mark_eV": -9.6, "upper_mark_eV": -1.3}, "P 3p": {"electrons_per_atom": 1.3, "centre_eV": -5.1, "lower_mark_eV": -8.7, "upper_mark_eV": -2.6}, "O 2p": {"electrons_per_atom": 4.9, "centre_eV": -3.16, "lower_mark_eV": -7.3, "upper_mark_eV": -0.7}}, "shares_within_0.3_eV_of_the_valence_band_top_percent": {"O 2p": 88, "Cd 4d": 6, "C 2p": 2, "N 2p": 2, "the rest": 2}, "shares_within_0.3_eV_of_the_conduction_band_bottom_percent": {"C 2p": 62, "N 2p": 18, "O 2p": 16, "the rest": 4}, "shares_of_the_highest_filled_state_percent": {"O 2p": 86, "Cd 4d": 7, "C 2p": 3, "N 2p": 2, "the rest": 2}, "shares_of_the_lowest_empty_state_percent": {"C 2p": 64, "N 2p": 15, "O 2p": 15, "the rest": 5}}, "ground_state": {"method": "r²SCAN+rVV10", "program": "our DFT code", "energy_above_hull_meV_per_atom": 209, "magnetic_order": "none"}, "notes_on_the_results": {"notes": ["What a shell has below the lowest energy that is counted, as in the 2s bands of N, O and F, is left out, so its count can be short. That limit may run through a band here, so the marks and centres of H 1s may depend on it."]}, "run_times": {"this_property": ["Our DFT code, r²SCAN+rVV10 single point with density of states (72 atoms, 3×3×3 k-mesh, 252-point k-mesh for the density of states): 2.5 min on 16 vCPUs (AMD EPYC)."]}}